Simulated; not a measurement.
{"formula": "ZnBeSe2", "space_group": "Pna2_1", "property": "effective masses", "method": {"name": "r²SCAN without spin–orbit coupling or phonons, as the bare bands' conductivity masses, averaged over each edge's carriers at 300 K", "program": "The DFT code and BoltzTraP2 26.3.1", "known_error": "In our tests against HSE06 with spin–orbit coupling, r²SCAN's mean masses were 8% off for the electrons of 12 semiconductors and 13% off for the holes of nine, which were mostly too light."}, "notes": ["A carrier's mass is the harmonic mean over directions.", "The distance to the next band is the least at one k-point, among the states within 0.1 eV of the edge.", "The remaining notes are on the crystal's structure and ground state.", "The gap in r²SCAN is typically 20 to 30% too narrow, by our tests."], "structure": {"cell": {"a": 6.584, "b": 7.651, "c": 6.283}, "sites": [["Zn", "4a", 0.0872, 0.1239, 0], ["Be", "4a", 0.0776, 0.6255, 0.0015], ["Se", "4a", 0.0683, 0.6108, 0.6435], ["Se", "4a", 0.0976, 0.1392, 0.6108]], "relaxed_in": "r²SCAN", "starting_structure": "a calculated one from the Alexandria database"}, "values": {"electron_mass_mₑ": 0.22, "electron_masses_by_direction_mₑ": {"along c": 0.18, "along b": 0.22, "along a": 0.26}, "electron_density_of_states_mass_mₑ": 0.21, "effective_density_of_conduction_states_at_300_K_per_cm3": 2.4e+18, "conduction_bottom_at": "Γ", "distance_to_the_next_conduction_band_eV": 0.18, "hole_mass_mₑ": 0.89, "hole_masses_by_direction_mₑ": {"along a": 0.74, "along b": 0.8, "along c": 1.3}, "hole_density_of_states_mass_mₑ": 1.3, "effective_density_of_valence_states_at_300_K_per_cm3": 3.7e+19, "valence_top_at": "Γ", "distance_to_the_next_valence_band_eV": 0.0}, "ground_state": {"method": "r²SCAN", "program": "dft", "energy_above_hull_meV_per_atom": 13, "magnetic_order": "none"}, "run_times": {"this_property": ["r²SCAN single point with band energies, 6 runs (16 atoms, 36 k-points): from 11 s (bands at 39 k-points) to 38 s (bands at 320 k-points) on 16 vCPUs (AMD EPYC), summing to 2.7 min.", "BoltzTraP2, band interpolation and Boltzmann transport (16 atoms, 7 bands, 599 irreducible k-points): 12 s on 4 vCPUs (AMD EPYC).", "Together these used 44 vCPU-minutes."]}}